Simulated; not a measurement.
{"formula": "Ag2HgSnTe3S", "space_group": "Cm", "property": "point defect", "of": {"defect": "F on S's site"}, "method": {"name": "r²SCAN+rVV10 supercell at one k-point, searched from several starting structures in PBEsol, corrected for its size, and set against HSE06's band edges", "program": "VASP 6.6.1, with our DFT code for the band edges and the permittivity, and pydefect 0.10.1 for the correction"}, "notes": ["Charges from +1 to −1 were calculated, in a supercell of 48 atoms whose images lie 11.8 Å apart. There, at one mean-value k-point, away from Γ, VASP relaxed eleven defect structures with PBEsol, and then, with r²SCAN+rVV10, the best at each charge that the defect held. A relaxation stops, often at its first step in the second functional, once it is predicted to gain under 4 meV more in the first or 8 meV in the second, and that gain is counted. One that runs out of steps may have up to 50 meV left. The size correction (after Kumagai and Oba) uses a static permittivity of 12.9 to 16.4 by axis, from our DFT code's perturbation theory with r²SCAN. That functional gives this crystal a direct gap of only 0.28 eV, so the permittivity is a rough one, from a coarse k-mesh that avoids the points of high symmetry.", "F₂ is taken as no richer than at 1000 K and 1 bar, and all else is at 0 K.", "The remaining notes are on the crystal's structure and ground state.", "The ground state's two gaps alone don't show whether spin–orbit coupling has inverted the bands.", "r²SCAN+rVV10 puts Cu's and Ag's filled d levels too high, so such a compound's gap is typically 0.6 to 1.1 eV too narrow, and can close."], "caution": "Some of these results are doubtful; see the notes after them.", "structure": {"cell": {"a": 8.739, "b": 8.94, "c": 7.628, "beta": 124.69}, "sites": [["Ag", "4b", 0, 0.219, 0], ["Hg", "2a", 0.5279, 0, 0.4713], ["Sn", "2a", 0.0243, 0, 0.4622], ["Te", "2a", 0.6351, 0, 0.1879], ["Te", "4b", 0.1214, 0.2446, 0.7298], ["S", "2a", 0.1451, 0, 0.2423]], "relaxed_in": "r²SCAN+rVV10", "starting_structure": "a calculated one from the Open Quantum Materials Database"}, "values": {"host_band_gap_eV": 0.55, "stable_charges": [1, -1], "further_charges_may_be_stable": true, "transition_levels": [{"charges": "+1/-1", "above_valence_band_eV": 0.54, "below_conduction_band_eV": 0.01}], "formation_energy_with_fermi_level_at_valence_band_top_eV": {"+1": 0.96, "-1": 2.04}, "formation_energy_with_fermi_level_in_mid_gap_eV": 1.23, "growth_for_these_energies": {"favours_the_defect": "most", "chemical_potentials_from_elements_at_0_K_eV": {"F": -3.33, "S": -0.43}, "in_equilibrium_with": ["the phases into which the crystal would decompose, in its place", "elemental Te", "solid Ag₂Te from the Materials Project", "solid SnS₂ from the Materials Project", "solid AgSnTe₂ (structure by analogy)", "solid Sn₃F₈ from the Materials Project"]}}, "ground_state": {"method": "r²SCAN+rVV10", "program": "our DFT code", "energy_above_hull_meV_per_atom": 46, "magnetic_order": "none"}, "notes_on_the_results": {"notes": ["Aligned by the mean electrostatic potential, HSE06's valence-band top lies 0.27 eV below r²SCAN+rVV10's, and its conduction-band bottom 0.07 eV above r²SCAN+rVV10's, whose gap is 0.21 eV with the supercell's settings. These values leave out spin–orbit coupling, which narrows the ground state's gap by 0.10 eV. Unless it is said below, a deep level stays put while those edges move, so its depth changes by that edge's shift.", "The level (+1/−1) takes more than one electron at once, but there the charge 0 lies 0.00 eV higher by a hydrogen-like estimate, so near that a negative U isn't shown.", "At a charge of +1, it has 1 Sn at 1.97 Å, where S had 1 Sn at 2.44 Å, 2 Ag at 2.49 Å and 1 Hg at 2.75 Å (of which 2 Ag are now 3.41 to 3.45 Å away and 1 Hg is now 3.65 Å away), and lies 0.7 Å off the site, and 2 Ag atoms have moved 0.7 Å away from the defect's site. At a charge of −1, it has 1 Sn at 2.27 Å, 1 Ag at 2.41 Å and 1 Hg at 2.49 Å, where S had 1 Sn at 2.44 Å, 2 Ag at 2.49 Å and 1 Hg at 2.75 Å (of which 1 Ag is now 3.85 Å away), and lies 0.9 Å off the site, and one Sn atom has moved 0.8 Å towards the defect's site.", "These energies put the crystal 46 meV per atom above its competing phases of other formulas, so it is taken as level with them, which narrows the chemical potentials' range or fixes them.", "The level (+1/−1) lies so near the conduction-band bottom that the charge −1 may not be stable. Only the nearest neighbours are listed, so longer bonds may be left out."], "on_the_method": {"known_error": "Twenty donors' levels were 0.15 eV from measured ones on average, but the seven deeper than 0.1 eV were 0.4 off and the worst 1.4; formation energies were 0.5 eV off for Schottky and Frenkel pairs, nearly all in halides, and a like calculation of neutral oxygen vacancies was 0.8 eV off."}}, "run_times": {"this_property": ["Our DFT code, r²SCAN single point, 2 runs (8 atoms): 10 s (36 k-points) and 34 s (144 k-points) on 4 vCPUs (Intel Xeon).", "Our DFT code, r²SCAN single point with band energies (8 atoms, 100 k-points, bands at 147 k-points): 38 s on 16 vCPUs (Intel Xeon).", "Our DFT code, r²SCAN single point with band energies, 3 runs (8 atoms, 100 k-points): from 17 s (bands at 15 k-points) to 20 s (bands at 20 k-points) on 4 vCPUs, summing to 56 s.", "Our DFT code, HSE06 single point with band energies, 2 runs (8 atoms, 75 k-points): 3.3 min (bands at 5 k-points) and 3.8 min (bands at 4 k-points) on 16 vCPUs (AMD EPYC).", "Our DFT code, HSE06 single point (8 atoms, 75 k-points): 2.4 min on 16 vCPUs (AMD EPYC).", "Our DFT code, r²SCAN single point with band energies (8 atoms, 75 k-points, bands at 4 k-points): 21 s on 4 vCPUs (AMD EPYC).", "Our DFT code, r²SCAN DFPT permittivity and Born charges with their ground state (8 atoms, 32 k-points): 2.2 min on 16 vCPUs (AMD EPYC).", "Our DFT code, r²SCAN DFPT Γ-point phonons with their ground state (8 atoms, 32 k-points): 12 min on 16 vCPUs (AMD EPYC).", "pydefect, finite-size charge corrections, 10 runs: 1 to 2 s each on 4 vCPUs (Intel Xeon), summing to 19 s.", "Its runs, timed or not, include those on the perfect crystal, and any on an element, but not those behind its hull of competing phases."]}}